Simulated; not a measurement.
{"formula": "Ag3AlSn", "space_group": "P2_1/m", "property": "relaxed structure and formation energy", "method": {"name": "r²SCAN", "program": "dft", "known_error": "On alloys and other crystals with few anions or none in our tests, it missed measured formation enthalpies by 0.05 eV per atom and volumes by 1.5% on average. Its competing phases and elements may have used any of our builds. Put on one zero, their energies agreed within 0.13 meV per atom in nine of ten, but about one magnetic run in fifty ended in another state."}, "notes": ["A learned potential took the relaxation's first steps, and DFT finished it. No distortion of lower symmetry was looked for, except any that an order of spins or orbitals brings, so the crystal may be unstable against one.", "The values with spin–orbit coupling rest on a further run, with no atom moved. All the others leave it out.", "The hull is built from a list of measured and predicted phases of these elements, in the same method. Most of those were relaxed by a learned potential and then loosely by DFT, which in a few left the potential's cell as it was.", "In our tests the cohesive energies of 22 transition metals missed by 0.4 eV per atom on average, and a compound carries its elements' errors in proportion.", "The states at the Fermi level are averaged over about 0.1 eV.", "A label such as Ag1 counts that element's sites, in the structure's order.", "The formation energy is relative to fcc Ag, fcc Al and grey Sn.", "Our list of phases has no other structure of this formula, so none was compared.", "r²SCAN puts grey tin, the reference for Sn, about 0.1 eV per atom too far below white tin, the metal (against the real difference in Mehl et al., arXiv:2010.07168). So a metal's formation energy can be about 0.1 eV too high for each Sn atom, as our fit to measured intermetallics also finds, with a wide scatter. That changes its energy above the hull only where elemental Sn is a competing phase."], "values": {"formation_energy_eV_per_atom": 0.066, "energy_above_hull_meV_per_atom": 117, "cohesive_energy_eV_per_atom": 3.03, "band_gap_eV": 0.0, "states_at_fermi_level_per_eV_per_atom": 0.32, "unenhanced_sommerfeld_coefficient_mJ_per_K2_per_mol_of_atoms": 0.75, "density_g_per_cm3": 8.37, "volume_Å3_per_atom": 18.61, "magnetic_order": "none", "formation_energy_with_spin_orbit_eV_per_atom": 0.066, "band_gap_with_spin_orbit_eV": 0.0, "states_at_fermi_level_with_spin_orbit_per_eV_per_atom": 0.32, "dimensions_of_bonding": 3, "is_polar": false, "nearest_neighbours_Å": {"Ag–Al": 2.71, "Ag–Sn": 2.84}, "neighbours": {"Ag1": "1 Al at 2.74 Å, 8 Ag (7 at 2.90 to 3.00 and 1 at 3.39 Å) and 3 Sn (2 at 2.94 and 1 at 3.12 Å) [cuboctahedron]", "Ag2": "3 Sn (1 at 2.84 and 2 at 3.04 Å), 3 Al (2 at 2.88 and 1 at 3.35 Å) and 6 Ag at 2.90 to 3.02 Å [cuboctahedron]", "Ag3": "3 Al (1 at 2.71 and 2 at 2.80 Å), 3 Sn (1 at 2.91 and 2 at 2.98 Å) and 6 Ag at 2.93 to 3.39 Å [cuboctahedron]", "Al": "7 Ag (6 at 2.71 to 2.88 and 1 at 3.35 Å), 2 Al at 2.94 Å and 3 Sn (2 at 3.07 and 1 at 3.25 Å) [cuboctahedron]", "Sn": "9 Ag at 2.84 to 3.12 Å and 3 Al (2 at 3.07 and 1 at 3.25 Å) [cuboctahedron]"}, "lowest_mixture_of_other_formulas": [{"formula": "Ag3Al", "space_group": "R3", "share_of_atoms": 0.8, "formation_energy_eV_per_atom": -0.064, "structure_is_from": "the Materials Project"}, {"formula": "Sn", "share_of_atoms": 0.2}], "energy_above_that_mixture_meV_per_atom": 117}, "structure": {"cell": {"a": 6.542, "b": 4.081, "c": 7.008, "beta": 96.02}, "sites": [["Ag", "2e", 0.0617, 0.25, 0.1516], ["Ag", "2e", 0.6468, 0.25, 0.9327], ["Ag", "2e", 0.8212, 0.25, 0.5569], ["Al", "2e", 0.445, 0.25, 0.3529], ["Sn", "2e", 0.2361, 0.25, 0.754]], "relaxed_in": "r²SCAN", "before_relaxation": {"source": "a calculated one from the Alexandria database", "space_group": "P2_1/m", "cell": {"a": 6.68, "b": 4.03, "c": 7.181, "beta": 96.97}, "sites": [["Ag", "2e", 0.0582, 0.25, 0.1538], ["Ag", "2e", 0.6468, 0.25, 0.9267], ["Ag", "2e", 0.8211, 0.25, 0.5503], ["Al", "2e", 0.4418, 0.25, 0.3531], ["Sn", "2e", 0.2365, 0.25, 0.7607]]}}, "notes_on_the_results": {"notes": ["No lower state came from starting with parallel spins."]}, "run_times": {"relaxation_and_ground_state": ["The learned potential PET-MAD, first guess at the structure, which DFT may not use (10 atoms): 14 s on 4 vCPUs (AMD EPYC).", "r²SCAN single point, 2 runs (10 atoms): 7 s (180 k-points, light settings) and 10 s (48 k-points, spin-polarised) on 4 vCPUs (AMD EPYC).", "r²SCAN single point, 3 runs (10 atoms): from 8 s (180 k-points, spin-polarised, light settings) to 11 s (448 k-points) on 16 vCPUs (AMD EPYC), summing to 29 s.", "r²SCAN relaxation, 2 runs (10 atoms): 19 s (448 k-points, 5 steps) and 25 s (216 k-points, 7 steps) on 16 vCPUs (AMD EPYC).", "r²SCAN single point with band energies (10 atoms, 240 k-points, bands at 344 k-points): 13 s on 16 vCPUs (AMD EPYC).", "r²SCAN single point with density of states (10 atoms, 96 k-points, 768-point k-mesh for the density of states): 16 s on 16 vCPUs (AMD EPYC).", "r²SCAN+SOC single point with density of states (10 atoms, 96 k-points, 768-point k-mesh for the density of states): 40 s on 16 vCPUs (AMD EPYC).", "Together these used 40 vCPU-minutes."]}}